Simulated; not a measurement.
{"material": "CaSn₃ on diamond(001)", "family": "contacts to diamond", "design": {"semiconductor": "diamond", "face": "(001)", "contact": "CaSn3", "termination": null}, "name": "CaSn₃ on diamond(001)", "semiconductor": "diamond", "semiconductor_face": "(001)", "contact": "CaSn3", "contact_structure": "relaxed from COD 5910066", "contact_space_group": "Pm-3m", "spin": "none, so any magnetic order is left out", "terminating_element": null, "segregated_element": null, "method": "Periodic cells of alternating semiconductor and contact, each with two interfaces and its own orientation of the contact, which takes the strain. The learned potential PET-MAD chose each cell's endings and arrangement. Our DFT code then relaxed all but the semiconductor's middle in r²SCAN (PAW, 480 eV). A barrier joins r²SCAN's Fermi level to the bulk's HSE06 band edges through the electrostatic potential in that middle, with spin–orbit coupling in the valence edge. It and the interface energy are means of the cell's two interfaces. The interface energy is against the bulk semiconductor and the strained contact, whose strain energy is the learned potential's, at the chemical potentials given, which are in the middle of any range that is left free, and against the pure element for any added atoms. That with no reservoir has each cell at the potentials that favour it least, of those that the two crystals allow. A relaxation has settled once its forces are under 0.12 eV/Å and the next step promises under 0.03 eV, or once they are under 0.35 eV/Å and two steps have gained under 0.03 eV.", "check_against_measurements": {"summary": "This method failed its comparison with measurements on such contacts. Against published hole barriers of 38 contacts on bare or terminated diamond, it was 0.62 eV off (root mean square), and 0.31 eV too high on average. The difference between two contacts or terminations was 0.66 eV off, which ties with the 0.67 eV of predicting none. Compounds and interface energies are unchecked. That comparison came before terminated faces were made to keep their order, and a rerun of most of those cases was no better. The calculated gap is 5.30 eV, against a measured 5.47 (as quoted by Baumann and Nemanich, Journal of Applied Physics 83, 2072, 1998). So these values are this method's, and aren't known to be a real contact's.", "properties": {}}, "notes": ["with one cell, the barrier is that of the arrangement found, and another search could give a different one", "every interface is clean and at 0 K; the search lets the outer 3 to 4 Å of each crystal mix, which for a reactive metal can take up most or all of the contact, as that may be only 11 Å thick", "the search is short and can miss the lowest arrangement, and the barriers have no image lowering or band bending", "the k-mesh is shifted to leave out the zone's centre, so states at a band's very edge aren't sampled; a negative barrier means that the Fermi level lies in the band, and its size is rough", "VASP supplied the band edges' small steps from the k-mesh to the true extrema, and the spin–orbit shift"], "electron_barrier_eV": 4.49, "hole_barrier_eV": 0.81, "hse06_band_gap_eV": 5.3, "interface_energy_J_per_m2": 3.84, "interface_energy_with_no_reservoir_J_per_m2": 4.03, "values_are": "means over the cells", "cells_without_a_result": 0, "barrier_standard_error_eV": 0.14, "barrier_standard_error_is": "from the 0.14 eV by which such a contact's cells usually scatter", "chemical_potentials_against_the_elements_eV": {"C": 0.0, "Ca": -0.9, "Sn": -0.3}, "cells": [{"contact_face": "(100)", "contact_strains_percent": [6.3, 6.3], "area_angstrom2": 25.4, "formula": "C88Ca4Sn10", "electron_barrier_eV": 4.49, "hole_barrier_eV": 0.81, "interface_energy_J_per_m2": 3.84, "k_mesh": [6, 6, 1], "largest_force_eV_per_angstrom": 0.316, "relaxation_settled": true, "thickest_mixed_layer_angstrom": 0.0, "contact_atoms": 14, "contact_atoms_over_3.6_angstrom_from_the_semiconductors": 10, "structure_from_the_learned_potential": {"lattice_angstrom": [[5.035, 0.0, 0.0], [0.0, 5.035, 0.0], [1.24, -0.052, 35.984]], "species": ["Sn", "Sn", "Ca", "Sn", "C", "C", "C", "C", "C", "C", "C", "C", "C", "C", "C", "C", "C", "C", "C", "C", "C", "C", "C", "C", "C", "C", "C", "C", "C", "C", "C", "C", "C", "C", "C", "C", "C", "C", "C", "C", "C", "C", "C", "C", "C", "C", "C", "C", "C", "C", "C", "C", "C", "C", "C", "C", "C", "C", "C", "C", "C", "C", "C", "C", "C", "C", "C", "C", "C", "C", "C", "C", "C", "C", "C", "C", "C", "C", "C", "C", "C", "C", "C", "C", "C", "C", "C", "C", "C", "C", "C", "C", "Sn", "Ca", "Sn", "Sn", "Ca", "Sn", "Sn", "Sn", "Ca", "Sn"], "cartesian_positions_angstrom": [[1.84, -0.017, -13.92], [3.814, 2.55, -13.996], [1.222, 2.51, -11.802], [3.668, -0.009, -11.302], [2.538, 3.347, -9.738], [2.537, 1.682, -9.72], [5.004, 3.3, -9.707], [5.01, 1.704, -9.708], [1.256, 3.678, -8.95], [1.255, 1.343, -8.937], [3.77, 3.661, -8.879], [3.776, 1.362, -8.881], [1.264, -0.014, -8.119], [3.782, 5.027, -8.074], [1.265, 2.516, -7.921], [3.777, 2.513, -7.882], [0.011, -0.004, -7.174], [2.516, -0.008, -7.166], [0.008, 2.518, -7.053], [2.515, 2.511, -7.053], [0.011, 3.793, -6.223], [2.521, 3.785, -6.217], [2.517, 1.237, -6.223], [0.008, 1.24, -6.23], [3.788, 3.797, -5.335], [3.78, 1.245, -5.34], [1.261, 3.794, -5.332], [1.263, 1.24, -5.338], [3.779, 2.519, -4.46], [1.257, 2.514, -4.458], [3.774, 5.039, -4.444], [1.261, 0.002, -4.44], [2.518, 2.518, -3.561], [2.518, 0.0, -3.561], [0.0, 2.518, -3.561], [0.0, 0.0, -3.561], [2.518, 3.777, -2.67], [2.518, 1.259, -2.67], [0.0, 3.777, -2.67], [0.0, 1.259, -2.67], [3.777, 1.259, -1.78], [3.777, 3.777, -1.78], [1.259, 1.259, -1.78], [1.259, 3.777, -1.78], [3.777, 2.518, -0.89], [3.777, 5.036, -0.89], [1.259, 2.518, -0.89], [1.259, 5.036, -0.89], [0.0, 0.0, 0.0], [0.0, 2.518, 0.0], [2.518, 0.0, 0.0], [2.518, 2.518, 0.0], [0.0, 1.259, 0.89], [0.0, 3.777, 0.89], [2.518, 1.259, 0.89], [2.518, 3.777, 0.89], [1.259, 3.777, 1.78], [1.259, 1.259, 1.78], [3.777, 3.777, 1.78], [3.777, 1.259, 1.78], [1.259, 0.0, 2.67], [1.259, 2.518, 2.67], [3.777, 0.0, 2.67], [3.777, 2.518, 2.67], [2.518, 2.518, 3.561], [2.518, 0.0, 3.561], [5.036, 2.518, 3.561], [5.036, 0.0, 3.561], [2.512, 3.793, 4.445], [2.513, 1.242, 4.452], [5.03, 3.791, 4.449], [5.032, 1.244, 4.449], [1.259, 3.789, 5.336], [1.257, 1.245, 5.339], [3.765, 3.794, 5.334], [3.769, 1.238, 5.338], [1.264, 2.518, 6.176], [3.764, 2.518, 6.171], [1.259, 5.033, 6.286], [3.777, 5.032, 6.288], [-0.007, 2.514, 6.996], [2.519, 2.521, 7.04], [5.037, 5.023, 7.199], [2.517, 5.042, 7.226], [5.036, 3.652, 7.994], [5.037, 1.365, 7.992], [2.521, 1.353, 8.057], [2.523, 3.688, 8.061], [3.804, 1.681, 8.834], [1.235, 1.708, 8.818], [3.803, 3.336, 8.844], [1.237, 3.308, 8.817], [-0.1, 4.93, 10.436], [2.48, 2.41, 10.912], [5.046, 2.558, 13.091], [3.009, 4.939, 13.061], [2.503, 2.386, 15.302], [0.152, 4.93, 15.228], [3.082, 4.961, 17.553], [0.037, 2.561, 17.541], [2.508, 2.413, 19.799], [0.163, 4.938, 19.83]]}, "structure_relaxed_in_r2scan": {"lattice_angstrom": [[5.035, 0.0, 0.0], [0.0, 5.035, 0.0], [1.194, -0.075, 35.741]], "species": ["Sn", "Sn", "Ca", "Sn", "C", "C", "C", "C", "C", "C", "C", "C", "C", "C", "C", "C", "C", "C", "C", "C", "C", "C", "C", "C", "C", "C", "C", "C", "C", "C", "C", "C", "C", "C", "C", "C", "C", "C", "C", "C", "C", "C", "C", "C", "C", "C", "C", "C", "C", "C", "C", "C", "C", "C", "C", "C", "C", "C", "C", "C", "C", "C", "C", "C", "C", "C", "C", "C", "C", "C", "C", "C", "C", "C", "C", "C", "C", "C", "C", "C", "C", "C", "C", "C", "C", "C", "C", "C", "C", "C", "C", "C", "Sn", "Ca", "Sn", "Sn", "Ca", "Sn", "Sn", "Sn", "Ca", "Sn"], "cartesian_positions_angstrom": [[1.902, 0.015, -13.868], [3.838, 2.557, -13.961], [1.255, 2.522, -11.727], [3.693, -0.001, -11.238], [2.545, 3.388, -9.746], [2.546, 1.649, -9.743], [5.014, 3.358, -9.722], [5.01, 1.686, -9.727], [1.266, 3.708, -8.944], [1.261, 1.334, -8.946], [3.774, 3.678, -8.89], [3.778, 1.358, -8.888], [1.259, 0.004, -8.118], [3.777, 5.035, -8.084], [1.265, 2.52, -7.95], [3.78, 2.52, -7.895], [0.006, -0.002, -7.178], [2.511, 0.005, -7.179], [0.016, 2.521, -7.074], [2.512, 2.517, -7.07], [0.006, 3.789, -6.235], [2.516, 3.794, -6.229], [2.516, 1.245, -6.228], [0.011, 1.249, -6.234], [3.783, 3.792, -5.342], [3.782, 1.244, -5.343], [1.256, 3.792, -5.339], [1.264, 1.247, -5.336], [3.778, 2.518, -4.459], [1.257, 2.52, -4.454], [3.776, 5.036, -4.445], [1.26, 0.001, -4.444], [2.518, 2.518, -3.561], [2.518, 0.0, -3.561], [0.0, 2.518, -3.561], [0.0, 0.0, -3.561], [2.518, 3.777, -2.67], [2.518, 1.259, -2.67], [0.0, 3.777, -2.67], [0.0, 1.259, -2.67], [3.777, 1.259, -1.78], [3.777, 3.777, -1.78], [1.259, 1.259, -1.78], [1.259, 3.777, -1.78], [3.777, 2.518, -0.89], [3.777, 5.036, -0.89], [1.259, 2.518, -0.89], [1.259, 5.036, -0.89], [0.0, 0.0, 0.0], [0.0, 2.518, 0.0], [2.518, 0.0, 0.0], [2.518, 2.518, 0.0], [0.0, 1.259, 0.89], [0.0, 3.777, 0.89], [2.518, 1.259, 0.89], [2.518, 3.777, 0.89], [1.259, 3.777, 1.78], [1.259, 1.259, 1.78], [3.777, 3.777, 1.78], [3.777, 1.259, 1.78], [1.259, 0.0, 2.67], [1.259, 2.518, 2.67], [3.777, 0.0, 2.67], [3.777, 2.518, 2.67], [2.518, 2.518, 3.561], [2.518, 0.0, 3.561], [5.036, 2.518, 3.561], [5.036, 0.0, 3.561], [2.515, 3.789, 4.449], [2.511, 1.246, 4.446], [5.039, 3.787, 4.453], [5.033, 1.248, 4.454], [1.263, 3.788, 5.351], [1.261, 1.246, 5.348], [3.771, 3.79, 5.342], [3.764, 1.244, 5.341], [1.262, 2.516, 6.186], [3.768, 2.517, 6.177], [1.264, 5.036, 6.292], [3.768, 5.034, 6.29], [-0.008, 2.519, 7.016], [2.519, 2.521, 7.059], [5.034, 5.035, 7.201], [2.513, 5.038, 7.238], [5.028, 3.679, 8.006], [5.031, 1.358, 8.007], [2.519, 1.337, 8.056], [2.515, 3.702, 8.062], [3.796, 1.652, 8.86], [1.234, 1.685, 8.837], [3.797, 3.387, 8.865], [1.227, 3.351, 8.845], [-0.104, 5.034, 10.364], [2.499, 2.508, 10.855], [5.07, 2.522, 13.11], [3.15, 5.017, 13.008], [2.552, 2.482, 15.267], [0.234, 5.008, 15.191], [3.139, 5.001, 17.454], [0.078, 2.507, 17.454], [2.536, 2.461, 19.633], [0.223, 4.986, 19.741]]}}], "notes_on_the_results": {"notes": ["the search could add or remove atoms at the chemical potentials given, as if from a reservoir, and the interface energy includes what that gained; had the two crystals been their only source, with pure elements left over, the same cells would give 4.03 J/m², or less if those elements reacted in turn"]}, "run_times": ["structure search with the learned potential PET-MAD (102 atoms): 389 s on 16 vCPUs (Intel Xeon).", "r²SCAN relaxation in our DFT code (102 atoms): 152 s on 16 vCPUs (Intel Xeon).", "r²SCAN single point in our DFT code (102 atoms): 233 s on 16 vCPUs (Intel Xeon)."]}